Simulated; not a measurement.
{"formula": "Sc6Ir2Ga", "space_group": "Immm", "property": "plasma frequency and Fermi velocity", "method": {"name": "r²SCAN", "program": "The DFT code and BoltzTraP2 26.3.1", "known_error": "In our tests on 28 metals, its plasma frequencies missed the measured ones by 13% in the median and were mostly too high, most of all in the magnets Fe and FeSn, at 1.7 and 2.6 times the measured."}, "notes": ["BoltzTraP2 interpolated the bands from 1728 irreducible k-points. The sums over the Fermi surface are at 300 K, without spin–orbit coupling. The plasma frequency is Drude's, unscreened. All electrons are taken to have one mean free path λ, which isn't calculated. Correlations that make electrons heavier are left out."], "values": {"plasma_frequency_eV": 1.63, "rms_fermi_velocity_1e5_m_per_s": 1.46, "resistivity_times_mean_free_path_1e-16_ohm_m2": 31.5, "lowest_plasma_frequency_eV": 1.3, "highest_plasma_frequency_eV": 1.79, "resistivity_times_mean_free_path_along_best_axis_1e-16_ohm_m2": 23.8, "resistivity_times_mean_free_path_along_worst_axis_1e-16_ohm_m2": 46.5}, "structure": {"cell": {"a": 8.778, "b": 8.771, "c": 9.65}, "sites": [["Sc", "8l", 0, 0.2006, 0.1669], ["Sc", "8m", 0.2992, 0, 0.2401], ["Sc", "8n", 0.3191, 0.2822, 0], ["Ir", "4e", 0.1676, 0, 0], ["Ir", "4i", 0, 0, 0.3626], ["Ga", "2b", 0, 0.5, 0.5], ["Ga", "2d", 0.5, 0, 0.5]], "relaxed_in": "r²SCAN", "starting_structure": "a calculated one from the Alexandria database"}, "ground_state": {"method": "r²SCAN", "program": "dft", "energy_above_hull_meV_per_atom": 57, "magnetic_order": "none"}, "notes_on_the_results": {"notes": ["The plasma frequency is 1.79 eV along b, 1.76 along a and 1.30 along c, with a root mean square of 1.63. On their own k-mesh, these sums have 0.98 states per eV and atom at the Fermi level.", "The resistivity times λ is 23.8 × 10⁻¹⁶ Ω m² along b, 31.6 along a and 46.5 along c, with a harmonic mean of 31.5."]}, "run_times": {"this_property": ["r²SCAN single point with band energies, 10 runs (18 atoms, 5×5×5 k-mesh): from 10 s (bands at 38 k-points) to 2.3 min (bands at 864 k-points) on 16 vCPUs, summing to 11 min.", "BoltzTraP2, band interpolation and Boltzmann transport, 5 runs (18 atoms, 8 bands): from 3 s (244 irreducible k-points) to 22 s (1,728 irreducible k-points) on 4 vCPUs (AMD EPYC), summing to 39 s.", "Together these used 3.0 vCPU-hours."]}}